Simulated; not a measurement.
{"formula": "PbAl3(BO3)4", "space_group": "R32", "property": "Bader charges", "method": {"name": "r²SCAN, with Bader's analysis of the density", "program": "our DFT code", "known_error": "In our tests on over 100 crystals, our DFT code's and VASP's mean charges of an element differed by 0.01 e in the median, and by about 0.3 e at most, in perchlorates, where our DFT code's match a calculation with all the electrons."}, "notes": ["Sites are numbered by element in the order of the structure's list, and are given only where an element's atoms differ by 0.05 e or more.", "A Bader charge is not an oxidation state: in a salt it's usually smaller, and in an alloy it also counts how the atoms share the space.", "Our own script averages the atoms' charges, and gives any maximum of the density on a bond between two like atoms of a non-metal or metalloid to those atoms.", "Electrons between the atoms, as in an electride, count as an atom's unless the density has a maximum there.", "The values leave out spin–orbit coupling.", "The remaining notes are on the crystal's structure and ground state.", "Without a U, r²SCAN can turn an insulating oxide or halide with moments into a metal.", "r²SCAN can give a metal moments that are too large, or that the real one lacks, and can choose the wrong order."], "caution": "The crystal's structure or ground state is in some doubt; see the notes after the results.", "values": {"mean_charges_e": {"Pb": 1.76, "Al": 2.61, "B": 2.43, "O": -1.61}, "charges_of_unlike_sites_e": {"O1": -1.68, "O2": -1.67, "O3": -1.55}, "mean_basin_volumes_Å3": {"Pb": 16.3, "Al": 3.2, "B": 1.4, "O": 12.6}}, "structure": {"cell": {"a": 9.355, "c": 7.242}, "sites": [["Pb", "3a", 0, 0, 0], ["Al", "9d", 0.5578, 0, 0], ["B", "3b", 0, 0, 0.5], ["B", "9e", 0.4435, 0, 0.5], ["O", "9e", 0.5907, 0, 0.5], ["O", "9e", 0.8517, 0, 0.5], ["O", "18f", 0.0344, 0.2224, 0.1906]], "relaxed_in": "r²SCAN", "starting_structure": "a calculated one from the Alexandria database"}, "ground_state": {"method": "r²SCAN", "program": "our DFT code", "energy_above_hull_meV_per_atom": 21, "magnetic_order": "ferromagnetic", "kind_of_order_is_decided_in_this_method": false}, "notes_on_the_results": {"notes": ["The remaining notes are on the crystal's structure and ground state.", "The magnetic order is undecided, since no order with opposed spins was tried.", "The ground state's Fermi level lies about 0.6 eV below a gap of about 5.0 eV, with 1 hole between them for every 20 atoms.", "By the formula's charges, its Pb has a partly filled s shell, so in the real crystal those ions may split into two valences, and have no moments. In our tests the lowest forms of BaBiO₃, SrBiO₃ and BiO₂ had two Bi sites and no moments."]}, "run_times": {"this_property": ["Our DFT code, r²SCAN single point with Bader charges (20 atoms, 540 k-points, spin-polarised): 67 s on 16 vCPUs (Intel Xeon)."]}}